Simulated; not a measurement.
{"formula": "MgCdSn2As4", "space_group": "I-4", "property": "point defect", "of": {"defect": "Al on Sn's site", "site": ["Sn", "2b", 0, 0, 0.5]}, "method": {"name": "r²SCAN+rVV10 supercell at one k-point, searched from several starting structures in PBEsol, corrected for its size, and set against HSE06's band edges", "program": "VASP 6.6.1, with our DFT code for the band edges and the permittivity, and pydefect 0.10.1 for the correction", "known_error": "Twenty-four acceptors' levels were 0.26 eV from measured ones on average, and mostly too deep; formation energies were 0.5 eV off for Schottky and Frenkel pairs, nearly all in halides, and a like calculation of neutral oxygen vacancies was 0.8 eV off."}, "notes": ["Only the nearest neighbours are listed, so longer bonds may be left out."], "caution": "Some of these results are doubtful; see the notes after them.", "values": {"host_band_gap_eV": 0.84, "stable_charges": [0, -1], "transition_levels": [{"charges": "0/-1", "above_valence_band_eV": 0.02, "below_conduction_band_eV": 0.82, "kind": "shallow acceptor"}], "formation_energy_with_fermi_level_at_valence_band_top_eV": {"0": 0.92, "-1": 0.94}, "formation_energy_with_fermi_level_in_mid_gap_eV": 0.52, "growth_for_these_energies": {"favours_the_defect": "most", "chemical_potentials_from_elements_at_0_K_eV": {"Al": -1.15, "Sn": -0.22}, "in_equilibrium_with": ["solid MgSnAs₂ from the Materials Project", "solid AlAs from the Materials Project", "solid Mg₃As₂ from the Materials Project", "solid MgAs₄ from the Materials Project"]}}, "structure": {"cell": {"a": 6.094, "c": 11.909}, "sites": [["Mg", "2a", 0, 0, 0], ["Cd", "2c", 0, 0.5, 0.25], ["Sn", "2b", 0, 0, 0.5], ["Sn", "2d", 0, 0.5, 0.75], ["As", "8g", 0.2469, 0.2521, 0.8765]], "relaxed_in": "r²SCAN+rVV10", "starting_structure": "a calculated one from the Open Quantum Materials Database"}, "ground_state": {"method": "r²SCAN+rVV10", "program": "our DFT code", "energy_above_hull_meV_per_atom": 0, "magnetic_order": "none"}, "notes_on_the_results": {"notes": ["Charges from +1 to −1 were calculated, in a supercell of 48 atoms whose images lie 11.3 Å apart. There, at one mean-value k-point, away from Γ, VASP relaxed nine defect structures with PBEsol, and then, with r²SCAN+rVV10, the best at each charge that the defect held. A relaxation stops, often at its first step in the second functional, once it is predicted to gain under 4 meV more in the first or 8 meV in the second, and that gain is counted. One that runs out of steps may have up to 50 meV left. The size correction (after Kumagai and Oba) uses a static permittivity of 13.8 to 14.3 by axis. Of two sites it is on the one that is lowest at a charge of −1, by 0.01 eV in PBEsol. Its other charges were started only there, and on another site its levels may differ.", "Aligned by the mean electrostatic potential, HSE06's valence-band top lies 0.16 eV below r²SCAN+rVV10's, and its conduction-band bottom 0.15 eV above r²SCAN+rVV10's, whose gap is 0.53 eV with the supercell's settings. These values leave out spin–orbit coupling, which narrows the ground state's gap by 0.08 eV. Unless it is said below, a deep level stays put while those edges move, so its depth changes by that edge's shift.", "The level (0/−1) is shallow: no deeper state of its hole was found by a search that began in PBEsol, and a hydrogen-like model with a calculated band mass of 0.29 free-electron masses binds it by roughly 0.02 eV.", "At a charge of −1, it has 4 As at 2.46 Å, where Sn had 4 As at 2.61 Å.", "The remaining notes are on the crystal's structure and ground state.", "At its size, the gap in r²SCAN+rVV10 is typically 20 to 40% too narrow, by our tests, and can be under half the real one."]}, "run_times": {"this_property": ["Our DFT code, r²SCAN single point, 2 runs (8 atoms): 11 s (4×4×4 k-mesh) and 19 s (200 k-points) on 4 vCPUs (AMD EPYC).", "Our DFT code, r²SCAN single point with band energies, 3 runs (8 atoms, 5×5×5 k-mesh): from 12 s (bands at 3 k-points) to 30 s (bands at 97 k-points) on 4 vCPUs (AMD EPYC), summing to 56 s.", "Our DFT code, HSE06 single point (8 atoms, 75 k-points): 43 s on 16 vCPUs (AMD EPYC).", "Our DFT code, r²SCAN DFPT Γ-point phonons, permittivity and Born charges with their ground state (8 atoms, 200 k-points, further k-points of its own for the field's response): 2.8 min on 16 vCPUs (AMD EPYC).", "pydefect, finite-size charge corrections, 8 runs: 2 to 3 s each on 4 vCPUs, summing to 18 s.", "Its runs, timed or not, include those on the perfect crystal, and any on an element, but not those behind its hull of competing phases."]}}